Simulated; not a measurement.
{"formula": "Tl2LaPuS4", "space_group": "P2/m", "property": "altermagnetism and spin splitting", "method": {"name": "r²SCAN+rVV10", "program": "dft", "known_error": "Its classing of a given order agreed with a second analysis for all 137 antiferromagnets in our tests, so it is as sure as the calculated order and structure."}, "notes": ["These values belong to the calculated collinear order, which may well not be the real one, and another order would have others.", "The values leave out spin–orbit coupling.", "The remaining notes are on the crystal's structure and ground state.", "A partly filled 5f shell has several states in r²SCAN, and a calculation can end in one that is up to 0.1 eV per atom above the lowest, with another gap and another ranking of the magnetic orders.", "The moments on plutonium are the spins alone, without the orbital moment, which opposes the spin and is usually as large or larger. The real moments on plutonium, and their order, may be quite different, or they may vanish. With five 5f electrons plutonium's real moment is about 1 μB at most, and with six it is zero, so a larger spin here doesn't mean a larger real moment.", "r²SCAN puts the filled 5f levels of plutonium too high and the empty ones too low, so the real gap may be much wider than r²SCAN's.", "With spin–orbit coupling a gap in r²SCAN+rVV10 is usually too narrow, so it needn't be nearer the real one than the gap without.", "r²SCAN+rVV10 can choose the wrong magnetic order, or give one to a crystal that really has none."], "values": {"is_altermagnet": false, "largest_spin_moment_within_a_sphere_μB": 4.72}, "structure": {"cell": {"a": 7.222, "b": 4.198, "c": 7.753, "beta": 108.28}, "sites": [["Tl", "1a", 0, 0, 0], ["Tl", "1e", 0.5, 0.5, 0], ["La", "1f", 0, 0.5, 0.5], ["Pu", "1g", 0.5, 0, 0.5], ["S", "2m", 0.2433, 0, 0.7069], ["S", "2n", 0.2732, 0.5, 0.2967]], "relaxed_in": "r²SCAN+rVV10", "starting_structure": "a calculated one from the Alexandria database"}, "ground_state": {"method": "r²SCAN+rVV10", "program": "dft", "energy_above_hull_meV_per_atom": 9, "magnetic_order": "antiferromagnetic"}, "notes_on_the_results": {"notes": ["In the calculated order, spins are opposed in all of the Pu–Pu pairs at 4.20 Å. The real crystal's pattern can be another.", "It isn't an altermagnet, since a translation takes one spin's atoms to the other's, which makes the two spins' bands the same at every k-point. None of the orders that were searched is one."]}}